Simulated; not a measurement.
{"formula": "Rb2Sc2HfTe6", "space_group": "C2/m", "property": "electric field gradients and quadrupole couplings", "method": {"name": "r²SCAN+rVV10", "program": "dft", "known_error": "In our tests on 74 crystals, 83 quadrupole couplings of various elements lay typically 10% from the measured ones, and within 25% four times in five, though small ones can be far off."}, "notes": ["The gradients are for atoms at rest. Vzz is the tensor's principal value of largest size. A coupling is the size of eQVzz/h, for the isotope's tabulated quadrupole moment Q (Stone, IAEA, INDC(NDS)-0833, 2021). A site's number counts its element's sites in the structure's order.", "Spin–orbit coupling is left out, which can move the gradients at and beside Hf and Te. In our tests it moved some heavy elements' by next to nothing, and Bi's in Bi₂Se₃ by over half.", "The remaining notes are on the crystal's structure and ground state.", "Without spin–orbit coupling, a narrow gap in r²SCAN+rVV10 of a compound of Sb, Te, Hg or Tl can be too wide as well as too narrow.", "With spin–orbit coupling a gap in r²SCAN+rVV10 is usually too narrow, so it needn't be nearer the real one than the gap without."], "caution": "Some of these results are doubtful; see the notes after them.", "structure": {"cell": {"a": 7.226, "b": 12.522, "c": 8.974, "beta": 105.89}, "sites": [["Rb", "4g", 0, 0.1676, 0], ["Sc", "4h", 0, 0.3319, 0.5], ["Hf", "2c", 0, 0, 0.5], ["Te", "4i", 0.2674, 0, 0.3093], ["Te", "8j", 0.2318, 0.1629, 0.6922]], "relaxed_in": "r²SCAN+rVV10", "starting_structure": "a calculated one from the Alexandria database"}, "values": {"sites": {"Rb": {"Vzz_1e21_V_per_m2": -4.02, "asymmetry": 0.04, "isotope": "87Rb", "quadrupole_coupling_size_MHz": 13.0, "highest_NQR_line_MHz": 6.48}, "Sc": {"Vzz_1e21_V_per_m2": -0.68, "asymmetry": 0.13, "Vzz_axis": "at 54° to its shortest bond (to Te)", "isotope": "45Sc", "quadrupole_coupling_size_MHz": 3.64, "highest_NQR_line_MHz": 0.778}, "Hf": {"Vzz_1e21_V_per_m2": -3.56, "asymmetry": 0.38, "isotope": "177Hf", "quadrupole_coupling_size_MHz": 290, "highest_NQR_line_MHz": 61.3}, "Te1": {"Vzz_1e21_V_per_m2": 3.4, "asymmetry": 0.9}, "Te2": {"Vzz_1e21_V_per_m2": 2.45, "asymmetry": 1.0}}}, "ground_state": {"method": "r²SCAN+rVV10", "program": "dft", "energy_above_hull_meV_per_atom": 0, "magnetic_order": "none"}, "notes_on_the_results": {"notes": ["Where the asymmetry is near 1, Vzz's sign and axis say little."]}, "run_times": {"this_property": ["r²SCAN+rVV10 single point with electric field gradients (11 atoms, 100 k-points): 18 s on 16 vCPUs (Intel Xeon)."]}}